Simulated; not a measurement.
{"formula": "TiPtSi", "space_group": "P2_1/m", "property": "optical response and colour of a metal", "method": {"name": "r²SCAN", "program": "dft", "known_error": "In our tests on 21 metals, its reflectance near 633 nm missed the measured one by 4 percentage points in the median, but by 19 to 28 in copper, TiN and AuAl₂, and in an earlier test by 38 in VN."}, "notes": ["The spectrum is that of independent particles, without local fields or spin–orbit coupling. The free electrons' damping isn't calculated, but taken as 0.1 eV. The transitions between bands are smeared by 0.1 eV, and their lifetimes, which would smooth peaks and dips, are left out.", "A reflectance is a flat surface's at normal incidence, and the colour is that of its mirror reflection in daylight. They and ε are means over polarisations. The film is free-standing and has that mean ε, and the sunlight is AM1.5G. The sphere is far smaller than the wavelength, and a value for a range is a mean over photon energy.", "The lowest plasmon is taken as the first energy at which ε₁ rises through zero with an ε₂ under 2, or under 5 if that zero is sharp. The strongest peak of energy loss can lie far higher. Over 8 eV ε₁ often grazes zero, so the plasmon can be many eV wide, and another zero could have counted. Its energy hasn't been tested against measurement."], "caution": "The crystal's structure or ground state is in some doubt; see the notes after the results.", "structure": {"cell": {"a": 6.405, "b": 3.79, "c": 10.968, "beta": 90.36}, "sites": [["Ti", "2e", 0.0203, 0.25, 0.2106], ["Ti", "2e", 0.5304, 0.25, 0.1167], ["Ti", "2e", 0.6502, 0.25, 0.4214], ["Pt", "2e", 0.0156, 0.25, 0.5939], ["Pt", "2e", 0.1493, 0.25, 0.958], ["Pt", "2e", 0.6321, 0.25, 0.7078], ["Si", "2e", 0.2466, 0.25, 0.417], ["Si", "2e", 0.2705, 0.25, 0.7515], ["Si", "2e", 0.7557, 0.25, 0.915]], "relaxed_in": "r²SCAN", "starting_structure": "a calculated one from the Alexandria database"}, "values": {"unscreened_plasma_energy_of_free_electrons_eV": 1.68, "least_unscreened_plasma_energy_over_polarisations_eV": 1.11, "polarisation_of_plasmon_and_onset": "in the direction in which the crystal conducts best", "lowest_plasmon_eV": 20.73, "interband_onset_eV": null, "reflectance_percent": {"450 nm": 49, "550 nm": 54, "633 nm": 55, "650 nm": 55}, "permittivity_at_633_nm": {"ε1": 6.1, "ε2": 27}, "interband_ε2": {"0.5 eV": 30, "0.75 eV": 28, "1 eV": 24, "1.25 eV": 28, "1.5 eV": 29, "2 eV": 26, "3 eV": 14, "5 eV": 11}, "colour_CIELAB": {"L*": 78, "a*": 0, "b*": 5, "C*": 5}, "sunlight_absorbed_by_an_opaque_piece_percent": 46, "daylight_through_a_10_nm_film_percent": 20, "width_of_hyperbolic_range_eV": 0.0, "absorption_of_a_small_sphere_in_water_um2_per_um3": {"400 to 700 nm": 13, "700 to 1350 nm": 3.3}, "mean_interband_ε2_from_800_to_2500_nm": 28}, "ground_state": {"method": "r²SCAN", "program": "dft", "energy_above_hull_meV_per_atom": 16, "magnetic_order": "none"}, "notes_on_the_results": {"notes": ["The free electrons' plasma energy is 1.68 eV (2.3 along b, 1.4 at 3° from c and 1.1 nearly perpendicular to the bc plane). The plasmon is given for light polarised in the direction in which the crystal conducts best. That polarisation's ε₁ first rises through zero at 0.42 eV, but with an ε₂ of 41 that is too damped to count as a plasmon. The lowest zero that is sharp, or has little loss, is the plasmon at 20.73 eV.", "Up to 8 eV, the mean ε₂ of the transitions between bands has a local peak of 31 at 1.4 eV. For light polarised in the direction in which the crystal conducts best, the ε₂ of the transitions between bands is already over 1 at 0.3 eV, the lowest energy that is looked at, so no onset is given. A clear window, in which it stays under 1 just above the plasmon, is looked for only where the plasmon lies under 5 eV.", "At 633 nm, depending on the polarisation, the reflectance runs from 54 to 57%, a contrast of 3 points.", "The absorption of a small sphere of it in water has no strong, clear peak between 0.5 and 5 eV, but rises to 44 μm² per μm³ by 5 eV. The sphere's plasmon needs ε₁ near −3.5 and a small ε₂.", "From 4.85 eV to 6.07 eV, ε₁ is negative for one polarisation and positive for another, and that is the widest of several such stretches. But to count as hyperbolic it has to be larger in size than ε₂ in both, and no such range is 0.05 eV wide. Within that stretch it comes nearest at 5.33 eV, where ε is −1.5 + 9.8i along b and 1.5 + 9.8i at 13° from a.", "The remaining notes are on the crystal's structure and ground state.", "The crystal lies 16 meV per atom above another structure of this formula, one from the Materials Project in space group Pnma."]}, "run_times": {"this_property": ["r²SCAN single point with independent-particle optics (18 atoms, 224 k-points, 56-point k-mesh for the optics, 246 bands, k·p interpolation between the k-points): 1.8 min on 16 vCPUs (Intel Xeon)."]}}